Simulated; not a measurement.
{"formula": "ScRuH", "space_group": "Pmma", "property": "electric field gradients and quadrupole couplings", "method": {"name": "r²SCAN", "program": "dft", "known_error": "In our tests on 74 crystals, 83 quadrupole couplings of various elements lay typically 10% from the measured ones, and within 25% four times in five, though small ones can be far off."}, "notes": ["The gradients are for atoms at rest. Vzz is the tensor's principal value of largest size. A coupling is the size of eQVzz/h, for the isotope's tabulated quadrupole moment Q (Stone, IAEA, INDC(NDS)-0833, 2021).", "Our tests had no ²H."], "caution": "Some of these results are doubtful; see the notes after them.", "structure": {"cell": {"a": 4.643, "b": 3.279, "c": 4.69}, "sites": [["Sc", "2e", 0.25, 0, 0.2569], ["Ru", "2f", 0.25, 0.5, 0.7229], ["H", "2b", 0, 0.5, 0]], "relaxed_in": "r²SCAN", "starting_structure": "a calculated one, made by putting other elements into a structure from the Materials Project or the Crystallography Open Database and relaxing it with the learned potential PET-OMat"}, "values": {"sites": {"Sc": {"Vzz_1e21_V_per_m2": 0.53, "asymmetry": 0.57, "Vzz_axis": "along b", "isotope": "45Sc", "quadrupole_coupling_size_MHz": 2.81, "highest_NQR_line_MHz": 0.582}, "Ru": {"Vzz_1e21_V_per_m2": -1.88, "asymmetry": 0.67, "isotope": "101Ru", "quadrupole_coupling_size_MHz": 20.9, "highest_NQR_line_MHz": 5.85}, "H": {"Vzz_1e21_V_per_m2": 1.44, "asymmetry": 0.08, "isotope": "2H", "quadrupole_coupling_size_MHz": 0.099, "highest_NQR_line_MHz": 0.076}}}, "ground_state": {"method": "r²SCAN", "program": "dft", "energy_above_hull_meV_per_atom": 0, "magnetic_order": "none"}, "notes_on_the_results": {"notes": ["At Ru and H, a coarser mesh of k-points may change the gradient by up to a quarter, or by 0.04 × 10²¹ V/m² where it is small."]}, "run_times": {"this_property": ["r²SCAN single point with electric field gradients (6 atoms, 5,616 k-points): 9 s on 16 vCPUs (Intel Xeon).", "r²SCAN single point with electric field gradients (6 atoms, 2,520 k-points): 11 s on 4 vCPUs (AMD EPYC).", "Together these used 3.1 vCPU-minutes."]}}